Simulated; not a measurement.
{"material": "Pm-3n V₃Si(100) on P6₃/mmc V₂AlC(0001)", "family": "joints between two conductors", "design": {"substrate": "V2AlC", "film": "V3Si", "fit": 1}, "method": "One abrupt interface between two stoichiometric slabs in vacuum, at 0 K, with the film strained to the substrate. Indices are on the axes of each space group's standard setting. Each crystal was relaxed beforehand in r²SCAN+rVV10 in VASP. The learned potential PET-MAD ranked its faces and endings, and with D3 chose the arrangement, and but for magnetic metals and some other magnets set the film's thinning and inner displacements and each slab's far face, which DFT holds as they are. r²SCAN+rVV10 in our DFT code (PAW, 480 eV, dipole correction) relaxed up to 6 Å on each side of the interface, and the same atoms of each slab alone, for up to three pairs of endings. The values are those of the pair with the highest work of separation less the cost of its two cuts, which is the potential's less what the bare slabs gain in DFT.", "check_against_measurements": {"summary": "The works were compared with published values for 30 pairs. The 6 pairs of solid elements, whose values rest on estimated surface energies, were 0.27 J/m² off (root mean square), but the 24 of a metal on a carbide, nitride or boride, mostly measured as liquid drops and then raised by 28% (the median by which the solid metals' calculated surface energies exceed their liquids' measured surface tensions), were 1.3 J/m² too high on average, and their differences hardly beat predicting none (1.15 against 1.26 J/m²). The work functions of 41 faces, nearly all of elements, were 0.31 eV off, and 0.11 eV too low on average. Works between other compounds, and the distance, are unchecked. About a fifth of the library was added after this comparison: most of its magnets, ordered alloys and semimetals, every crystal of over 24 atoms, and those with Pr, Nd or a noble gas.", "properties": {"work of separation": {"bar": "missed, with an error in a change of 1.18 J/m², against a bar of 0.45 and 1.44 for predicting no change", "least_change_taken_as_resolved": "1.45 J/m²"}, "contact potential": {"bar": "missed, with an error in a change of 0.41 eV, against a bar of 0.30 and 0.82 for predicting no change", "least_change_taken_as_resolved": "0.45 eV"}}}, "warnings": ["V₃Si is taken to have no magnetic order, and so has no spin here, whether or not r²SCAN would give it a moment.", "Nothing tests how far the two crystals would react in time, or whether this interface could be grown. Other faces, endings or oxygen contents can give very different values."], "substrate": {"formula": "V2AlC", "space_group": "P6_3/mmc", "lattice_lengths_A": [2.88, 2.88, 13.097], "face": "(0001)", "cells_in_the_ending": 1, "outer_planes_before_relaxing": "V, C at 1.1 Å, V at 2.3 Å", "on_the_relaxed_bare_face": "each element's outermost atom lies at a depth of 0.0 Å for V, 1.0 Å for C and 4.4 Å for Al", "bare_work_function_eV": 4.9}, "film": {"formula": "V3Si", "space_group": "Pm-3n", "lattice_lengths_A": [4.673, 4.673, 4.673], "face": "(100)", "cells_in_the_ending": 1, "outer_planes_before_relaxing": "V₂Si, V at 1.2 Å, V₂Si at 2.3 Å", "on_the_relaxed_bare_face": "each element's outermost atom lies at a depth of 0.0 Å for Si and 0.2 Å for V", "note": "The lattice lengths are the unstrained crystal's, and the bare levels the strained film's.", "bare_work_function_eV": 4.37}, "fit": "5 cells of V₃Si(100) on 15 of V₂AlC(0001), with [02-1] along [7-5-20], in 107.7 Å² and 220 atoms; the film is strained by +1.2% and −2.6% in the plane and +0.7% along its normal", "values": {"work_of_separation_J_per_m2": 4.86, "shortest_distance_across_A": 2.4, "contact_potential_eV": -0.54}, "standard_errors": {}, "definitions": {"work_of_separation_J_per_m2": "The energy to part the interface into two relaxed slabs, with the film still strained.", "shortest_distance_across_A": "The shortest distance between an atom of the substrate and one of the film.", "contact_potential_eV": "The film's work function less the substrate's, on the bare faces that join."}, "search": ["the learned potential PET-MAD, with D3's dispersion, relaxed 32 placings of 4 pairs of endings, and has a work of separation of 5.64 J/m² for this one", "V₂AlC ends, before relaxing and in one cell of its face, in V, C at 1.1 Å, V at 2.3 Å", "V₃Si ends, before relaxing and in one cell of its face, in V₂Si, V at 1.2 Å, V₂Si at 2.3 Å"], "other_endings": ["in the same DFT with V₃Si ending in V, V₂Si at 1.2 Å, V at 2.3 Å, which ranks 0.54 J/m² behind: contact potential −1.19 eV and work of separation 4.44 J/m², with a bare work function of 3.72 eV for V₃Si and V–V nearest across (its joined cell's furthest atom, of V, moved 0.39 Å)"], "bonding": "shortest distance across 2.40 Å (Si–V, the film's atom first); contacts within 1.17 times their covalent radii and 0.7 Å of both atoms' shortest: Si–V 12.1 per nm² at 2.40–3.04 Å, V–V 25.1 per nm² at 2.41–3.26 Å", "structure": {"cell_A": [[-2.88, 9.976, 0.0], [-10.079, -2.494, 0.0], [0.0, 0.0, 38.4]], "symbols": "Al V C V Al V C V Al V C V Al V C V Al V C V Al V C V Al V C V Al V C V Al V C V Al V C V Al V C V Al V C V Al V C V Al V C V Al V C V Al V C V Al V C V Al V C V Al V C V Al V C V Al V C V Al V C V Al V C V Al V C V Al V C V Al V C V Al V C V Al V C V Al V C V Al V C V V V V Si V V V Si V V V Si V V V Si V V V Si V V V Si V V V Si V V V Si V V V Si V V V Si V V V Si V V V Si V V V Si V V V Si V V V Si V V V Si V V V Si V V V Si V V V Si V V V Si V V V Si V V V Si V V V Si V V V Si V V V Si", "substrate_atoms": 120, "positions_from_the_learned_potential_A": [[-8.64, 1.67, 7.47], [-7.2, 0.83, 9.68], [-8.64, 0.0, 10.8], [-8.64, 1.67, 11.93], [-7.2, 0.83, 14.08], [-8.63, 1.66, 16.24], [-8.64, -0.01, 17.37], [-7.24, 0.83, 18.56], [-10.08, 4.16, 7.47], [-8.64, 3.33, 9.68], [-10.08, 2.5, 10.8], [-10.08, 4.16, 11.93], [-8.64, 3.33, 14.08], [-10.05, 4.15, 16.23], [-10.07, 2.52, 17.34], [-8.61, 3.31, 18.56], [-11.52, 6.65, 7.47], [-10.08, 5.82, 9.68], [-11.52, 4.99, 10.8], [-11.52, 6.65, 11.93], [-10.08, 5.82, 14.08], [-11.51, 6.64, 16.22], [-11.52, 4.99, 17.31], [-10.04, 5.76, 18.44], [-5.76, 1.67, 7.47], [-4.32, 0.83, 9.68], [-5.76, 0.0, 10.8], [-5.76, 1.67, 11.93], [-4.32, 0.83, 14.08], [-5.77, 1.65, 16.25], [-5.78, 0.02, 17.37], [-4.3, 0.8, 18.45], [-7.2, 4.16, 7.47], [-5.76, 3.33, 9.68], [-7.2, 2.5, 10.8], [-7.2, 4.16, 11.93], [-5.76, 3.33, 14.08], [-7.2, 4.15, 16.24], [-7.21, 2.48, 17.37], [-5.72, 3.29, 18.42], [-8.64, 6.65, 7.47], [-7.2, 5.82, 9.68], [-8.64, 4.99, 10.8], [-8.64, 6.65, 11.93], [-7.2, 5.82, 14.08], [-8.64, 6.66, 16.24], [-8.58, 4.98, 17.37], [-7.13, 5.87, 18.46], [-7.2, -0.83, 7.47], [-8.64, 8.31, 9.68], [-10.08, 7.49, 10.8], [-7.2, -0.83, 11.93], [-8.64, 8.31, 14.08], [-7.2, -0.83, 16.24], [-10.1, 7.46, 17.35], [-8.73, 8.37, 18.49], [-2.88, 1.67, 7.47], [-1.44, 0.83, 9.68], [-2.88, 0.0, 10.8], [-2.88, 1.67, 11.93], [-1.44, 0.83, 14.08], [-2.87, 1.68, 16.26], [-2.87, -0.01, 17.35], [-1.39, 0.8, 18.46], [-4.32, 4.16, 7.47], [-2.88, 3.33, 9.68], [-4.32, 2.5, 10.8], [-4.32, 4.16, 11.93], [-2.88, 3.33, 14.08], [-4.28, 4.14, 16.26], [-4.27, 2.48, 17.37], [-2.87, 3.33, 18.73], [-5.76, 6.65, 7.47], [-4.32, 5.82, 9.68], [-5.76, 4.99, 10.8], [-5.76, 6.65, 11.93], [-4.32, 5.82, 14.08], [-5.77, 6.66, 16.22], [-5.76, 4.97, 17.32], [-4.37, 5.85, 18.44], [-4.32, -0.83, 7.47], [-5.76, 8.31, 9.68], [-7.2, 7.49, 10.8], [-4.32, -0.83, 11.93], [-5.76, 8.31, 14.08], [-4.33, -0.83, 16.24], [-7.23, 7.51, 17.36], [-5.78, 8.3, 18.51], [-10.08, -0.83, 7.47], [-8.64, -1.66, 9.68], [-10.08, -2.49, 10.8], [-10.08, -0.83, 11.93], [-8.64, -1.66, 14.08], [-10.08, -0.82, 16.23], [-2.88, 9.96, 17.31], [-8.69, -1.7, 18.46], [-1.44, 4.16, 7.47], [-10.08, 0.83, 9.68], [-1.44, 2.5, 10.8], [-1.44, 4.16, 11.93], [-10.08, 0.83, 14.08], [-1.47, 4.15, 16.26], [-1.46, 2.49, 17.4], [-10.09, 0.87, 18.43], [-2.88, 6.65, 7.47], [-11.52, 3.33, 9.68], [-2.88, 4.99, 10.8], [-2.88, 6.65, 11.93], [-11.52, 3.33, 14.08], [-2.89, 6.64, 16.23], [-2.9, 4.98, 17.41], [-11.53, 3.36, 18.42], [-4.32, 9.15, 7.47], [-2.88, 8.31, 9.68], [-4.32, 7.49, 10.8], [-4.32, 9.15, 11.93], [-2.88, 8.31, 14.08], [-4.32, 9.13, 16.22], [-4.32, 7.5, 17.34], [-2.86, 8.31, 18.48], [-6.27, 0.38, 30.93], [-8.38, 7.9, 29.79], [-3.87, -0.67, 29.8], [-8.0, -1.12, 29.81], [-6.27, 0.37, 28.75], [-10.08, 7.99, 27.48], [-8.5, 6.23, 27.48], [-7.56, 8.61, 27.47], [-6.27, 0.37, 26.33], [-8.44, 7.86, 25.17], [-3.8, -0.63, 25.17], [-8.0, -1.13, 25.16], [-6.27, 0.37, 23.96], [-10.07, 7.99, 22.85], [-8.51, 6.22, 22.87], [-7.56, 8.61, 22.89], [-6.19, 0.41, 21.53], [-8.27, 7.65, 20.69], [-3.87, -0.58, 20.63], [-7.85, -1.01, 20.58], [-2.82, 3.37, 30.93], [-2.04, 0.92, 29.79], [-10.5, -0.17, 29.8], [-4.54, 1.87, 29.81], [-2.81, 3.37, 28.75], [-3.74, 1.01, 27.48], [-5.05, 9.22, 27.48], [-1.23, 1.62, 27.47], [-2.81, 3.37, 26.33], [-2.1, 0.87, 25.17], [-10.42, -0.13, 25.17], [-4.55, 1.86, 25.17], [-2.81, 3.37, 24.0], [-3.75, 1.02, 22.85], [-5.04, 9.21, 22.84], [-1.22, 1.61, 22.88], [-2.82, 3.37, 21.69], [-2.3, 0.97, 20.69], [-10.46, -0.26, 20.61], [-4.58, 2.06, 20.55], [-5.98, 6.86, 30.93], [-5.21, 4.41, 29.79], [-3.58, 5.81, 29.8], [-7.71, 5.36, 29.81], [-5.98, 6.86, 28.75], [-6.91, 4.5, 27.48], [-5.33, 2.73, 27.48], [-4.39, 5.11, 27.47], [-5.98, 6.86, 26.33], [-5.28, 4.37, 25.17], [-3.52, 5.86, 25.16], [-7.71, 5.37, 25.17], [-5.98, 6.86, 23.94], [-6.91, 4.5, 22.88], [-5.35, 2.74, 22.85], [-4.4, 5.13, 22.87], [-5.94, 6.79, 21.38], [-5.22, 4.46, 20.61], [-3.34, 5.82, 20.66], [-7.82, 5.22, 20.65], [-12.61, 7.36, 30.93], [-11.83, 4.91, 29.79], [-10.21, 6.31, 29.8], [-4.25, 8.35, 29.81], [-12.6, 7.36, 28.75], [-3.45, 7.49, 27.48], [-1.88, 5.73, 27.48], [-11.02, 5.61, 27.47], [-12.6, 7.36, 26.33], [-11.9, 4.87, 25.16], [-10.14, 6.35, 25.16], [-4.25, 8.35, 25.16], [-12.6, 7.36, 23.94], [-3.46, 7.51, 22.83], [-1.87, 5.71, 22.83], [-11.03, 5.61, 22.88], [-12.6, 7.42, 21.4], [-11.84, 4.84, 20.62], [-10.25, 6.54, 20.67], [-4.27, 8.39, 20.54], [-9.44, 3.87, 30.93], [-8.66, 1.42, 29.79], [-7.04, 2.82, 29.8], [-11.16, 2.37, 29.81], [-9.44, 3.87, 28.75], [-10.37, 1.51, 27.48], [-8.79, -0.26, 27.48], [-7.85, 2.12, 27.47], [-9.44, 3.87, 26.33], [-8.72, 1.37, 25.16], [-6.98, 2.87, 25.16], [-11.16, 2.38, 25.17], [-9.43, 3.87, 23.96], [-10.36, 1.5, 22.84], [-8.78, -0.28, 22.85], [-7.85, 2.12, 22.87], [-9.53, 3.82, 21.53], [-8.72, 1.36, 20.65], [-7.01, 2.87, 20.65], [-11.16, 2.16, 20.52]], "relaxed_positions_A": [[-8.64, 1.67, 7.47], [-7.2, 0.83, 9.68], [-8.64, 0.0, 10.8], [-8.64, 1.67, 11.93], [-7.2, 0.83, 14.08], [-8.63, 1.66, 16.23], [-8.64, -0.01, 17.37], [-7.24, 0.84, 18.55], [-10.08, 4.16, 7.47], [-8.64, 3.33, 9.68], [-10.08, 2.5, 10.8], [-10.08, 4.16, 11.93], [-8.64, 3.33, 14.08], [-10.05, 4.15, 16.21], [-10.07, 2.51, 17.33], [-8.64, 3.29, 18.54], [-11.52, 6.65, 7.47], [-10.08, 5.82, 9.68], [-11.52, 4.99, 10.8], [-11.52, 6.65, 11.93], [-10.08, 5.82, 14.08], [-11.52, 6.65, 16.21], [-11.53, 4.98, 17.29], [-10.08, 5.76, 18.4], [-5.76, 1.67, 7.47], [-4.32, 0.83, 9.68], [-5.76, 0.0, 10.8], [-5.76, 1.67, 11.93], [-4.32, 0.83, 14.08], [-5.77, 1.65, 16.24], [-5.77, 0.03, 17.37], [-4.3, 0.81, 18.45], [-7.2, 4.16, 7.47], [-5.76, 3.33, 9.68], [-7.2, 2.5, 10.8], [-7.2, 4.16, 11.93], [-5.76, 3.33, 14.08], [-7.2, 4.15, 16.23], [-7.22, 2.48, 17.36], [-5.73, 3.28, 18.42], [-8.64, 6.65, 7.47], [-7.2, 5.82, 9.68], [-8.64, 4.99, 10.8], [-8.64, 6.65, 11.93], [-7.2, 5.82, 14.08], [-8.64, 6.65, 16.24], [-8.6, 4.98, 17.38], [-7.15, 5.85, 18.49], [-7.2, -0.83, 7.47], [-8.64, 8.31, 9.68], [-10.08, 7.49, 10.8], [-7.2, -0.83, 11.93], [-8.64, 8.31, 14.08], [-7.2, -0.83, 16.24], [-10.1, 7.47, 17.35], [-8.71, 8.37, 18.48], [-2.88, 1.67, 7.47], [-1.44, 0.83, 9.68], [-2.88, 0.0, 10.8], [-2.88, 1.67, 11.93], [-1.44, 0.83, 14.08], [-2.87, 1.68, 16.25], [-2.86, -0.01, 17.35], [-1.39, 0.82, 18.46], [-4.32, 4.16, 7.47], [-2.88, 3.33, 9.68], [-4.32, 2.5, 10.8], [-4.32, 4.16, 11.93], [-2.88, 3.33, 14.08], [-4.3, 4.14, 16.26], [-4.28, 2.49, 17.37], [-2.86, 3.33, 18.75], [-5.76, 6.65, 7.47], [-4.32, 5.82, 9.68], [-5.76, 4.99, 10.8], [-5.76, 6.65, 11.93], [-4.32, 5.82, 14.08], [-5.78, 6.66, 16.23], [-5.77, 4.97, 17.33], [-4.39, 5.83, 18.45], [-4.32, -0.83, 7.47], [-5.76, 8.31, 9.68], [-7.2, 7.49, 10.8], [-4.32, -0.83, 11.93], [-5.76, 8.31, 14.08], [-4.33, -0.84, 16.25], [-7.22, 7.51, 17.38], [-5.77, 8.33, 18.52], [-10.08, -0.83, 7.47], [-8.64, -1.66, 9.68], [-10.08, -2.49, 10.8], [-10.08, -0.83, 11.93], [-8.64, -1.66, 14.08], [-10.08, -0.83, 16.23], [-2.87, 9.96, 17.33], [-8.69, -1.69, 18.47], [-1.44, 4.16, 7.47], [-10.08, 0.83, 9.68], [-1.44, 2.5, 10.8], [-1.44, 4.16, 11.93], [-10.08, 0.83, 14.08], [-1.47, 4.14, 16.25], [-1.45, 2.5, 17.39], [-10.1, 0.88, 18.43], [-2.88, 6.65, 7.47], [-11.52, 3.33, 9.68], [-2.88, 4.99, 10.8], [-2.88, 6.65, 11.93], [-11.52, 3.33, 14.08], [-2.9, 6.64, 16.22], [-2.9, 4.98, 17.41], [-11.53, 3.35, 18.42], [-4.32, 9.15, 7.47], [-2.88, 8.31, 9.68], [-4.32, 7.49, 10.8], [-4.32, 9.15, 11.93], [-2.88, 8.31, 14.08], [-4.32, 9.14, 16.23], [-4.34, 7.49, 17.33], [-2.89, 8.29, 18.46], [-6.26, 0.38, 31.01], [-8.37, 7.91, 29.87], [-3.86, -0.67, 29.88], [-7.99, -1.12, 29.89], [-6.26, 0.38, 28.83], [-10.07, 8.0, 27.56], [-8.49, 6.23, 27.56], [-7.55, 8.61, 27.55], [-6.26, 0.38, 26.41], [-8.44, 7.87, 25.25], [-3.78, -0.64, 25.24], [-7.99, -1.12, 25.23], [-6.27, 0.38, 24.03], [-10.07, 8.0, 22.9], [-8.48, 6.21, 22.92], [-7.55, 8.63, 22.97], [-6.17, 0.41, 21.6], [-8.27, 7.67, 20.75], [-3.93, -0.6, 20.64], [-7.83, -1.01, 20.62], [-2.81, 3.38, 31.01], [-2.03, 0.92, 29.87], [-10.49, -0.17, 29.88], [-4.53, 1.88, 29.89], [-2.8, 3.37, 28.83], [-3.73, 1.01, 27.56], [-5.04, 9.22, 27.56], [-1.22, 1.63, 27.55], [-2.8, 3.37, 26.41], [-2.1, 0.88, 25.23], [-10.4, -0.14, 25.23], [-4.54, 1.87, 25.23], [-2.8, 3.37, 24.05], [-3.74, 1.04, 22.88], [-5.02, 9.21, 22.88], [-1.21, 1.62, 22.93], [-2.81, 3.37, 21.72], [-2.33, 0.95, 20.69], [-10.47, -0.27, 20.61], [-4.57, 2.06, 20.57], [-5.98, 6.87, 31.01], [-5.2, 4.42, 29.87], [-3.58, 5.82, 29.88], [-7.7, 5.37, 29.89], [-5.97, 6.86, 28.83], [-6.9, 4.5, 27.56], [-5.32, 2.74, 27.56], [-4.39, 5.12, 27.55], [-5.97, 6.86, 26.41], [-5.27, 4.4, 25.24], [-3.5, 5.87, 25.22], [-7.7, 5.37, 25.25], [-5.96, 6.86, 24.0], [-6.89, 4.52, 22.93], [-5.33, 2.75, 22.87], [-4.38, 5.13, 22.92], [-5.91, 6.76, 21.39], [-5.18, 4.47, 20.62], [-3.28, 5.86, 20.66], [-7.78, 5.23, 20.72], [-12.6, 7.37, 31.01], [-11.82, 4.92, 29.87], [-10.2, 6.32, 29.88], [-4.24, 8.36, 29.89], [-12.59, 7.36, 28.83], [-3.45, 7.5, 27.56], [-1.87, 5.73, 27.56], [-11.01, 5.62, 27.55], [-12.59, 7.36, 26.41], [-11.9, 4.89, 25.23], [-10.13, 6.35, 25.23], [-4.24, 8.36, 25.22], [-12.6, 7.36, 24.01], [-3.46, 7.52, 22.86], [-1.86, 5.71, 22.86], [-11.02, 5.62, 22.93], [-12.57, 7.44, 21.47], [-11.76, 4.93, 20.59], [-10.16, 6.53, 20.7], [-4.25, 8.41, 20.58], [-9.43, 3.88, 31.01], [-8.66, 1.42, 29.87], [-7.03, 2.82, 29.88], [-11.16, 2.38, 29.89], [-9.43, 3.87, 28.83], [-10.36, 1.51, 27.56], [-8.78, -0.25, 27.56], [-7.84, 2.13, 27.55], [-9.43, 3.87, 26.41], [-8.73, 1.39, 25.22], [-6.96, 2.86, 25.22], [-11.15, 2.38, 25.22], [-9.42, 3.88, 24.01], [-10.36, 1.51, 22.86], [-8.77, -0.29, 22.9], [-7.84, 2.12, 22.91], [-9.54, 3.84, 21.57], [-8.7, 1.35, 20.64], [-7.0, 2.89, 20.65], [-11.15, 2.15, 20.54]], "largest_force_eV_per_A": 0.077}, "run_times": ["structure search with the learned potential PET-MAD and D3 (220 atoms): 500 s on 16 vCPUs (AMD EPYC).", "r²SCAN+rVV10 relaxation of a slab in our DFT code, 5 runs (100 to 220 atoms): 36 to 709 s each on 16 vCPUs (AMD EPYC).", "r²SCAN+rVV10 single point of a slab in our DFT code, 2 runs (220 atoms): 435 to 506 s each on 60 vCPUs (AMD EPYC).", "r²SCAN+rVV10 single point of a slab in our DFT code, 3 runs (100 to 120 atoms): 33 to 130 s each on 16 vCPUs (AMD EPYC)."]}